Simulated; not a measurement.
{"formula": "TiInBi", "space_group": "Ima2", "property": "plasma frequency and Fermi velocity", "method": {"name": "r²SCAN", "program": "The DFT code and BoltzTraP2 26.3.1", "known_error": "In our tests on 28 metals, its plasma frequencies missed the measured ones by 13% in the median and were mostly too high, most of all in the magnets Fe and FeSn, at 1.7 and 2.6 times the measured."}, "notes": ["BoltzTraP2 interpolated the bands from 324 irreducible k-points. The sums over the Fermi surface are at 300 K, without spin–orbit coupling. The plasma frequency is Drude's, unscreened. All electrons are taken to have one mean free path λ, which isn't calculated. Correlations that make electrons heavier are left out.", "These are the figures of the magnetic order that is given, and can change much with that order.", "The remaining notes are on the crystal's structure and ground state.", "r²SCAN can give a metal moments that are too large, or that the real one lacks, and can choose the wrong order."], "values": {"plasma_frequency_eV": 3.06, "rms_fermi_velocity_1e5_m_per_s": 3.65, "resistivity_times_mean_free_path_1e-16_ohm_m2": 20.5, "lowest_plasma_frequency_eV": 2.55, "highest_plasma_frequency_eV": 3.47, "resistivity_times_mean_free_path_along_best_axis_1e-16_ohm_m2": 16.3, "resistivity_times_mean_free_path_along_worst_axis_1e-16_ohm_m2": 28.0}, "structure": {"cell": {"a": 5.662, "b": 7.12, "c": 7.088}, "sites": [["Ti", "4a", 0, 0, 0], ["In", "4b", 0.25, 0.1748, 0.3241], ["Bi", "4b", 0.25, 0.6644, 0.1619]], "relaxed_in": "r²SCAN", "starting_structure": "a calculated one from the Alexandria database"}, "ground_state": {"method": "r²SCAN", "program": "dft", "energy_above_hull_meV_per_atom": 107, "magnetic_order": "antiferromagnetic"}, "notes_on_the_results": {"notes": ["The plasma frequency is 3.47 eV along a, 3.09 along b and 2.55 along c, with a root mean square of 3.06. On their own k-mesh, these sums have 0.64 states per eV and atom at the Fermi level.", "The resistivity times λ is 16.3 × 10⁻¹⁶ Ω m² along a, 20.3 along b and 28.0 along c, with a harmonic mean of 20.5."]}, "run_times": {"this_property": ["r²SCAN single point with band energies, 5 runs (12 atoms, 320 k-points, spin-polarised): from 34 s (bands at 324 k-points) to 2.8 min (bands at 320 k-points) on 16 vCPUs, summing to 6.2 min.", "BoltzTraP2, band interpolation and Boltzmann transport, 3 runs (12 atoms): from 5 s (18 bands, 54 irreducible k-points) to 6 s (20 bands, 324 irreducible k-points) on 4 vCPUs (AMD EPYC), summing to 17 s.", "Together these used 1.7 vCPU-hours."]}}